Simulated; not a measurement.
{"formula": "Mo2SbO8", "space_group": "C2/m", "property": "magnetic ground state among collinear orders", "method": {"name": "r²SCAN+U+rVV10 (U = 2.7 eV on Mo)", "program": "dft", "known_error": "On oxides and halides with a U in our tests, it told rightly whether a magnet has a net moment or is an antiferromagnet in 158 of 184, missed measured ordered moments by 0.3 μB on average, and gave an order to 10 of 11 that really have none. Its competing phases and elements may have used any of our builds. Put on one zero, their energies agreed within 0.13 meV per atom in nine of ten, but about one magnetic run in fifty ended in another state."}, "notes": ["The moments are spins alone, and a site's is that within a sphere whose radius is about 0.4 of its atom's shortest bond.", "A label such as O2 counts that element's sites, in the structure's order.", "The values with spin–orbit coupling rest on a further run, with no atom moved and the spins started along c. All the others leave it out."], "caution": "Some of these results are doubtful; see the notes after them.", "values": {"magnetic_order": "antiferromagnetic", "kind_of_order_is_decided_in_this_method": false, "net_moment_μB_per_formula_unit": 0.0, "site_moments_μB": {"Mo": [0.23, -0.23], "O2": [0.02, -0.02], "O3": [0.01, -0.01], "O1": [0.01, -0.01]}, "with_spin_orbit": {"sizes_of_spin_moments_μB": {"Mo": 0.23}}, "without_it_on_the_same_k_points": {"sizes_of_spin_moments_μB": {"Mo": 0.23}}, "list_of_orders": [{"order": "spins opposed in none of the Sb–Sb pairs at 5.74 Å and 2/3 at 5.86 Å", "energy_meV_per_magnetic_atom": -7.2}, {"order": "spins opposed in all of the Sb–Sb pairs at 5.74 Å and 2/3 at 5.86 Å", "energy_meV_per_magnetic_atom": -7.1}, {"order": "parallel spins", "energy_meV_per_magnetic_atom": 0}]}, "structure": {"cell": {"a": 9.088, "b": 6.129, "c": 4.957, "beta": 92.28}, "sites": [["Mo", "4i", 0.3619, 0, 0.3214], ["Sb", "2a", 0, 0, 0], ["O", "4i", 0.1599, 0, 0.28], ["O", "4i", 0.3954, 0, 0.6757], ["O", "8j", 0.1101, 0.2225, 0.8039]], "relaxed_in": "r²SCAN+U+rVV10 (U = 2.7 eV on Mo)", "starting_structure": "a calculated one from the Alexandria database"}, "ground_state": {"method": "r²SCAN+U+rVV10", "program": "dft", "energy_above_hull_meV_per_atom": 107}, "notes_on_the_results": {"notes": ["As its structure relaxed, its spins took another pattern, or gathered on other atoms, than in any order that was first compared. In most such crystals with a gap, another of our runs found a state with parallel spins that lay nearly as low, or lower. So its lead over parallel spins may not measure their coupling, and the kind of order isn't decided.", "By their coarse meshes of k-points, the list's energies can be several meV off.", "The crystal's relaxation began in space group P-3m1 with 11 atoms in the primitive cell, and didn't keep that symmetry.", "Spins are parallel out to 3.01 Å, and opposed in all of the Mo–Mo pairs at 4.12 Å and in none at 4.13 Å. Each spin is spread over several atoms or lies between them. The spin density's absolute value adds up to 1.18 μB per formula unit, and the moments within atomic spheres, without their signs, to 0.54. The state that counts as parallel spins has a net moment of 0.80 μB per formula unit.", "This is the lowest state found from 12 collinear starts. The list's distances and energies, per Mo, are from rougher runs with fewer k-points, on the structure relaxed from parallel spins. The order that ends lowest has 2/3 of Mo–Mo at 4.06 Å opposed. With the two compared states relaxed and with the full k-points, this state lies 296 meV per Mo below parallel spins. Most of the moment lies outside the spheres of the atoms that count as magnetic, so these energies aren't couplings between those atoms' spins. The list leaves out the starts that lost their opposed spins, or that were compared only on other k-points, and some higher states. In the list, the state at 0 is a metal.", "This order ends lower than any in the list, after a relaxation that strains the crystal by up to 15.6% and shifts atoms by up to 0.77 Å.", "A start with parallel spins that is relaxed from this order's structure ends 9.7 meV per Mo above it. So the larger difference holds a change of structure, and isn't only a coupling of the spins.", "Where a spin is spread over several atoms, as here, the gap in r²SCAN+U+rVV10 was mostly from a tenth to nearly all of HSE06's in our tests."]}}